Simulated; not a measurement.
{"formula": "Y2MgRhO6", "space_group": "R3", "property": "electric field gradients and quadrupole couplings", "method": {"name": "r²SCAN", "program": "dft", "known_error": "In our tests on 74 crystals, none a known magnet or with a U, 83 quadrupole couplings lay typically 10% from the measured ones, but small ones can be far off, and in four salts with nearly degenerate d orbitals Fe's Mössbauer splittings were mostly 1.6 to 3 times too large."}, "notes": ["The gradients are for atoms at rest. Vzz is the tensor's principal value of largest size. A coupling is the size of eQVzz/h, for the isotope's tabulated quadrupole moment Q (Stone, IAEA, INDC(NDS)-0833, 2021). A site's number counts its element's sites in the structure's order.", "The remaining notes are on the crystal's structure and ground state.", "r²SCAN can choose the wrong magnetic order, or give one to a crystal that really has none."], "caution": "The crystal's structure or ground state is in some doubt; see the notes after the results.", "values": {"sites": {"Y1": {"Vzz_1e21_V_per_m2": 10.4, "asymmetry": 0.05}, "Y2": {"Vzz_1e21_V_per_m2": 10.4, "asymmetry": 0.16}, "Mg": {"Vzz_1e21_V_per_m2": 0.43, "asymmetry": 0.34, "Vzz_axis": "at 46° to its shortest bond (to O)", "isotope": "25Mg", "quadrupole_coupling_size_MHz": 2.08, "highest_NQR_line_MHz": 0.612}, "Rh": {"Vzz_1e21_V_per_m2": -18.3, "asymmetry": 0.07}, "O1": {"Vzz_1e21_V_per_m2": 8.55, "asymmetry": 0.19, "isotope": "17O", "quadrupole_coupling_size_MHz": 5.29, "highest_NQR_line_MHz": 1.58}, "O2": {"Vzz_1e21_V_per_m2": 8.44, "asymmetry": 0.22, "isotope": "17O", "quadrupole_coupling_size_MHz": 5.22, "highest_NQR_line_MHz": 1.55}}}, "structure": {"cell": {"a": 5.472, "c": 13.603}, "sites": [["Y", "3a", 0, 0, 0], ["Y", "3a", 0, 0, 0.4973], ["Mg", "3a", 0, 0, 0.2258], ["Rh", "3a", 0, 0, 0.7194], ["O", "9b", 0.0691, 0.3427, 0.7951], ["O", "9b", 0.0729, 0.7189, 0.2966]], "relaxed_in": "r²SCAN", "starting_structure": "a calculated one from the Alexandria database"}, "ground_state": {"method": "r²SCAN", "program": "dft", "energy_above_hull_meV_per_atom": 84, "magnetic_order": "antiferromagnetic"}, "notes_on_the_results": {"notes": ["The gradients are those of the magnetic state, whose order, uneven filling of the orbitals or slight distortion can give a site a gradient or an asymmetry that the structure's symmetry forbids. Where it makes a site's atoms differ, the largest is given. Vzz runs from +7.25 to +8.55 at O1 and from +7.39 to +8.44 at O2. An NQR line leaves out the hyperfine field of that order, which would split it.", "The remaining notes are on the crystal's structure and ground state.", "Another structure of this formula, one built by analogy with a form of La₂MgRhO₆, in space group P2_1/c, lies 63 meV per atom below the crystal.", "In its magnetic order, a distortion strains the crystal by up to 1.2% and shifts atoms by up to 0.03 Å, which is averaged out in the structure that is given.", "Without a U, the gap in r²SCAN of a compound with moments on an open d shell can be several times too narrow.", "The ground state leaves out spin–orbit coupling, which is strong on Rh, and can change or remove the moments, and with them the order and any gap."]}, "run_times": {"this_property": ["r²SCAN single point with electric field gradients (20 atoms, 400 k-points, spin-polarised): 1.9 min on 16 vCPUs (AMD EPYC)."]}}